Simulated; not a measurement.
{"formula": "Cs3LaHo2Se6", "space_group": "C2/m", "property": "refractive index and optical absorption", "method": {"name": "r²SCAN+rVV10 by independent particles, moved to HSE06's gap, without excitons, local fields, phonons or spin–orbit coupling", "program": "our DFT code", "known_error": "We have no test with 4f electrons held in the core, and in our tests on 54 other crystals with direct gaps over 1.2 eV, it missed the refractive index measured below the gap by 3% on average."}, "notes": ["The 4f electrons of Ho are held in the core, so every transition from or to them is missing, and the real crystal can absorb light below these onsets. r²SCAN+rVV10 misplaces the f levels of La, so the transitions from or to them are unreliable.", "The onsets share the error of HSE06's gap. In our tests on six semiconductors with 4f electrons in the core, HSE06's gap was narrower than the measured one, mostly an edge of absorption, by 0.35 eV on average and by up to 0.6.", "Coordinates of k are in the reciprocal axes of the conventional cell.", "The remaining notes are on the crystal's structure and ground state.", "Ho is calculated as trivalent, with its 4f electrons held in the core, so their moment and levels are left out. Its PAW file is pslibrary's, regenerated with an added f projector that was set by agreement with VASP.", "The gap in r²SCAN+rVV10 is usually too narrow, but the 4f levels that are left out, above all Pr's and Tb's, can really lie inside a wide gap, and make the real one narrower still."], "values": {"refractive_index_at_long_wavelengths": 2.27, "electronic_permittivity": 5.14, "refractive_index_at_589_nm": 2.41, "refractive_index_at_589_nm_by_polarisation": {"perpendicular to the ab plane": 2.34, "along b": 2.44, "along a": 2.44}, "birefringence_at_long_wavelengths": 0.074, "birefringence_at_589_nm": 0.102, "abbe_number": 11, "onset_of_direct_absorption_at_1_per_μm_eV": 3.25, "onset_above_band_gap_eV": 0.56, "onset_of_direct_absorption_at_10_per_μm_eV": 3.39, "direct_absorption_at_589_nm_per_μm": 0, "efficiency_of_an_ideal_solar_cell_0.5_μm_thick_by_direct_absorption_percent": 2.2}, "structure": {"cell": {"a": 7.404, "b": 12.82, "c": 8.674, "beta": 106.54}, "sites": [["Cs", "2a", 0, 0, 0], ["Cs", "4g", 0, 0.3365, 0], ["La", "2d", 0, 0.5, 0.5], ["Ho", "4h", 0, 0.1669, 0.5], ["Se", "4i", 0.2152, 0, 0.6871], ["Se", "8j", 0.2365, 0.3264, 0.6885]], "relaxed_in": "r²SCAN+rVV10", "starting_structure": "a calculated one from the Alexandria database"}, "ground_state": {"method": "r²SCAN+rVV10", "program": "our DFT code", "energy_above_hull_meV_per_atom": 9, "magnetic_order_without_4f_moments": "none"}, "notes_on_the_results": {"notes": ["Every transition is moved up by 0.50 eV, which makes the least direct gap 3.06 eV, as in HSE06. The band gap in HSE06 is 2.69 eV, and without phonons nothing is absorbed between the two.", "The transition across r²SCAN+rVV10's least direct gap, at a point near k = (0.5, 0.39, −0.5), is weak: its Kane energy 2|p|²/m is 0.03 eV, as a mean over polarisations. The first transition at that point whose mean Kane energy is 1 eV or more lies 0.25 eV higher.", "The polarisations' onsets lie close together: their spread, from where one reaches 1 per μm to where all do, is 0.02 eV.", "Up to 10 eV, the mean ε₂, smoothed by 0.1 eV, has peaks of 5.9 at 4.1 eV and 8.6 at 7.1 eV.", "Sunlight (AM1.5G) offers 4.1 mA/cm² above the band gap of 2.69 eV, of which a film 500 nm thick on a mirror, with no reflection at its front, absorbs 1.0 by direct transitions. With only the radiative loss of a perfect absorber with that gap, a film's efficiency would be 2.2%. With so indirect a gap a real film also absorbs with a phonon's help, as silicon does, and could be far more efficient."]}, "run_times": {"this_property": ["Our DFT code, HSE06 single point with band energies (12 atoms, 3×3×3 k-mesh, bands at 7 k-points): 4.5 min on 16 vCPUs (Intel Xeon).", "Our DFT code, r²SCAN+rVV10 single point with independent-particle optics (12 atoms, 48 k-points, 169 bands, k·p interpolation between the k-points): 3.2 min on 4 vCPUs (Intel Xeon).", "Our DFT code, r²SCAN+rVV10 single point with independent-particle optics (12 atoms, 48 k-points, 1 k-point for the optics, 51 empty bands): 56 s on 4 vCPUs (Intel Xeon).", "Together these used 88 vCPU-minutes."]}}